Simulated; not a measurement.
{"material": "amorphous SiO₂/largely crystalline HfO₂ with an oxide layer of Gd", "family": "dipole layers between amorphous silica and largely crystalline hafnia", "design": {"dopant": "Gd", "codopant": null, "share": 50}, "added_cations_1e14_per_cm2": {"Gd": 7.26}, "method": "Learned potentials made this structure. NEP89 quenched the two films, and PET-MAD relaxed them, and then, with every mass set to 25 u, melted the middle of the stack at 5000 K, held it at 3200 K for 4.5 ps, cooled it to 1400 K in 9 ps and then to 100 K, and relaxed it. r²SCAN in VASP at 420 eV (PAW, Γ point, dipole correction) then relaxed it for up to 12 steps, towards 0.12 eV/Å. Atoms tagged 0 stayed where the potentials put them, and those tagged 2 moved as one body. A threshold shift is the vacuum step of a blank, which is the same stack with a layer of HfO₂, less this stack's. The learned potential is poor for open 4f shells, so it melted Y in place of Gd, and only the DFT relaxation tells the two apart. There Gd is trivalent, with its 4f electrons held in the core, so their levels are left out of the gap. Our DFT code has no PAW file of Eu, Gd or Yb with 4f in the core, so VASP calculated these cells. The undoped ones are our DFT code's.", "check_against_measurements": "This method missed its check: for six elements, differences between mean shifts were 0.32 V off, where 0.25 was allowed and predicting no change gives 0.44. That supports a large change's direction, and not its size. The other quantities are unchecked. Measured with Gd alone, in other stacks: about −0.35 V from a cap of unknown dose, though +0.11 V without the gate's silicon overlayer (Caraveo-Frescas et al., Applied Physics Letters, 2012).", "limits": "There is no silicon channel, gate metal or fixed charge, and the layer was put at the interface by hand. The potentials have no explicit long-range electrostatics. PET-MAD's energies favour large dipoles more than r²SCAN's do, so it probably exaggerates differences between layers. The slab's free faces can set its gap. The melt's height is fixed by an assumed volume for each oxide, which the added thickness mostly repeats.", "note": "This is one small glass. Its step scatters from glass to glass by 0.6 to 1.2 V, depending on the layer, so only the mean of many is a prediction. A state's shares are of its weight inside VASP's PAW spheres, and another division would give other shares.", "zero_of_the_shifts": "The blank only adds HfO₂ to HfO₂, which should shift nothing, yet its vacuum step lies 0.26 ± 0.05 V from that of the stack with no layer, for an unknown cause. So the zero of these shifts is unsure by about that much, and those from the blank were mostly more negative than the measured ones.", "threshold_shift_of_all_cells_V": {"mean": -0.396, "standard_error": 0.07, "cells": 127, "mean_from_the_stack_with_no_layer": -0.132}, "r2SCAN": {"vacuum_step_hafnia_less_silica_eV": -2.228, "slab_gap_eV": 3.906, "highest_filled_state_shares": {"Si": 0.01, "O": 0.95, "Hf": 0.0, "Gd": 0.04}, "lowest_empty_state_shares": {"Si": 0.0, "O": 0.14, "Hf": 0.85, "Gd": 0.0}, "threshold_shift_V": 0.702, "largest_force_left_eV_per_angstrom": 0.522, "dopants": {"Gd": {"effective_coordination_number": 5.43, "oxygen_bond_angstrom": 2.276, "share_of_its_oxygens_on_Si": 0.39, "share_of_its_oxygens_on_Hf": 0.61}}, "Si_O_Si_bridges": 41, "oxygens_on_one_Si": 14, "O_O_bonds": 0}, "structure_from_the_learned_potentials": {"cell_angstrom": [10.5, 10.5, 29.0], "elements": "Si Si O O Si O Si O Si Si O O O O O O Si O O Si O O Si O O O O O Si O O O O Si O O Si Si O O Si O Si Si O O Si Si O O O O O O Si O O O O O O O Si O O Si O Si Si O O Si O O O Hf Hf O Hf Hf O Hf Hf O O O O O O Hf O O O O O O O O O Hf Hf O O O Hf Hf O O O Hf O O O O Hf O Hf O O Hf Hf O Hf Hf Hf Hf O O O O O Hf O Hf O O O O O Hf O O O Hf O O O O O Gd O Gd Gd Gd O O Gd Gd O O Gd Gd O O", "tags": "10101111000111100010000110110000000110011110001110101001110001100001000111221222111212212211122122212112111212222121112212112121112222112121112211111111111111111111", "positions_angstrom": [[6.202, 1.68, 14.288], [3.743, 7.962, 6.112], [0.164, 5.319, 12.289], [6.683, 7.696, 8.007], [9.87, 5.031, 10.868], [1.342, 7.972, 9.367], [6.474, 10.128, 12.012], [2.688, 5.618, 9.167], [7.82, 4.75, 7.165], [2.595, 2.684, 7.442], [5.491, 1.182, 6.278], [0.378, 9.158, 16.248], [6.372, 5.769, 12.954], [5.802, 8.987, 12.926], [6.032, 10.059, 10.468], [7.615, 5.301, 8.684], [2.109, 6.927, 8.422], [10.08, 1.79, 8.278], [6.491, 6.726, 10.485], [6.416, 6.373, 8.892], [4.412, 10.348, 8.24], [3.906, 3.559, 7.761], [4.159, 0.345, 6.704], [8.07, 10.103, 12.13], [8.366, 7.465, 12.346], [9.396, 4.462, 7.002], [9.178, 5.303, 14.696], [4.173, 1.282, 10.493], [6.806, 7.455, 6.395], [1.114, 6.364, 7.29], [6.284, 1.548, 8.775], [2.072, 2.208, 8.878], [2.573, 7.153, 5.26], [4.028, 4.717, 8.882], [5.128, 5.672, 8.229], [7.611, 1.696, 15.118], [10.219, 7.865, 9.461], [6.64, 1.864, 7.21], [7.368, 5.939, 6.14], [2.607, 2.161, 14.801], [3.408, 1.208, 15.854], [10.454, 3.74, 10.071], [9.143, 8.901, 12.131], [9.496, 8.738, 6.467], [3.752, 9.564, 5.812], [1.523, 3.654, 6.768], [0.125, 5.421, 13.915], [0.523, 2.26, 9.532], [4.571, 4.251, 10.311], [0.493, 5.216, 5.072], [8.314, 4.973, 11.383], [6.892, 3.44, 6.932], [5.91, 3.235, 14.06], [9.544, 8.254, 8.028], [1.056, 6.641, 5.698], [9.956, 6.327, 9.898], [9.788, 8.856, 10.646], [0.661, 1.334, 10.822], [3.296, 7.754, 7.676], [2.926, 1.389, 6.551], [8.011, 1.134, 6.812], [10.16, 9.243, 13.329], [2.556, 3.67, 14.14], [10.473, 7.84, 5.515], [5.292, 7.533, 5.78], [9.605, 1.288, 6.784], [10.063, 10.273, 6.402], [5.187, 0.577, 9.496], [0.107, 3.94, 6.064], [7.954, 8.522, 5.925], [10.096, 2.412, 5.676], [7.376, 6.274, 11.808], [3.706, 4.792, 14.463], [8.264, 5.637, 19.826], [1.767, 3.897, 22.111], [8.487, 0.396, 23.493], [4.389, 6.402, 15.725], [4.485, 7.401, 21.917], [3.24, 0.398, 23.502], [5.901, 2.147, 22.392], [5.508, 7.169, 18.284], [1.717, 1.988, 18.616], [1.316, 9.187, 18.165], [9.738, 3.9, 21.906], [5.679, 2.132, 20.278], [9.737, 0.399, 21.91], [4.536, 2.151, 23.869], [5.616, 0.537, 18.219], [4.486, 0.402, 21.914], [0.654, 5.648, 22.392], [8.026, 3.782, 17.644], [2.974, 10.08, 13.183], [8.282, 9.112, 19.629], [9.735, 7.399, 21.907], [1.766, 7.4, 22.112], [8.18, 0.628, 17.872], [9.784, 2.15, 23.867], [7.344, 9.149, 23.916], [7.344, 5.644, 23.921], [4.518, 9.295, 14.368], [5.901, 9.148, 22.394], [3.234, 1.996, 17.23], [5.589, 3.798, 18.31], [2.094, 2.148, 23.928], [9.354, 7.346, 19.663], [9.394, 0.363, 19.688], [3.147, 5.446, 19.788], [2.095, 9.148, 23.927], [0.402, 1.987, 20.231], [3.239, 7.398, 23.504], [7.016, 0.398, 22.101], [4.486, 3.905, 21.917], [1.766, 0.398, 22.114], [0.991, 3.89, 18.269], [0.653, 2.148, 22.396], [8.294, 2.09, 19.948], [6.811, 5.567, 18.352], [5.652, 5.607, 20.268], [9.785, 9.144, 23.867], [8.49, 7.394, 23.493], [6.913, 2.142, 18.525], [7.343, 2.145, 23.916], [4.382, 0.482, 19.782], [4.319, 7.283, 19.831], [0.652, 9.147, 22.395], [1.69, 5.833, 18.469], [7.016, 3.898, 22.102], [2.635, 7.812, 18.874], [2.955, 5.957, 16.936], [5.183, 9.137, 20.199], [7.013, 7.396, 22.109], [3.239, 3.898, 23.503], [9.785, 5.645, 23.864], [8.489, 3.895, 23.492], [0.319, 9.167, 19.972], [0.246, 0.6, 18.01], [4.536, 5.649, 23.878], [2.911, 10.165, 15.869], [2.093, 5.648, 23.923], [4.402, 3.883, 19.892], [2.855, 3.288, 12.589], [0.393, 5.813, 20.197], [4.538, 9.15, 23.873], [5.899, 5.646, 22.4], [3.154, 2.313, 19.961], [2.634, 0.01, 18.945], [6.206, 5.543, 16.254], [5.3, 8.321, 15.956], [0.618, 6.829, 14.531], [9.628, 3.901, 19.678], [6.075, 1.019, 12.82], [2.561, 1.225, 11.775], [7.497, 4.141, 15.329], [4.854, 4.328, 12.372], [8.113, 9.116, 15.961], [0.207, 7.243, 18.007], [9.423, 7.405, 16.006], [6.727, 9.027, 17.678], [8.134, 7.094, 17.804], [3.442, 7.619, 14.358], [1.52, 8.824, 14.32], [9.256, 0.308, 16.038], [1.062, 4.198, 14.452], [4.982, 0.946, 15.197]]}, "structure_after_r2SCAN": {"cell_angstrom": [10.5, 10.5, 29.0], "elements": "Si Si O O Si O Si O Si Si O O O O O O Si O O Si O O Si O O O O O Si O O O O Si O O Si Si O O Si O Si Si O O Si Si O O O O O O Si O O O O O O O Si O O Si O Si Si O O Si O O O Hf Hf O Hf Hf O Hf Hf O O O O O O Hf O O O O O O O O O Hf Hf O O O Hf Hf O O O Hf O O O O Hf O Hf O O Hf Hf O Hf Hf Hf Hf O O O O O Hf O Hf O O O O O Hf O O O Hf O O O O O Gd O Gd Gd Gd O O Gd Gd O O Gd Gd O O", "tags": "10101111000111100010000110110000000110011110001110101001110001100001000111221222111212212211122122212112111212222121112212112121112222112121112211111111111111111111", "positions_angstrom": [[5.734, 1.311, 14.045], [3.743, 7.962, 6.112], [0.136, 5.149, 12.199], [6.683, 7.696, 8.007], [9.865, 4.938, 10.764], [1.313, 7.958, 9.382], [6.179, 9.601, 11.832], [2.699, 5.63, 9.187], [7.82, 4.75, 7.165], [2.595, 2.684, 7.442], [5.491, 1.182, 6.278], [-0.051, 8.715, 15.976], [6.419, 5.365, 12.922], [5.493, 8.259, 12.426], [5.952, 9.87, 10.285], [7.615, 5.301, 8.684], [2.109, 6.927, 8.422], [10.08, 1.79, 8.278], [6.477, 6.618, 10.507], [6.416, 6.373, 8.892], [4.412, 10.348, 8.24], [3.906, 3.559, 7.761], [4.159, 0.345, 6.704], [7.738, 9.8, 12.15], [8.296, 7.22, 12.403], [9.396, 4.462, 7.002], [8.919, 4.888, 14.426], [4.265, 1.273, 10.544], [6.806, 7.455, 6.395], [1.114, 6.364, 7.29], [6.284, 1.548, 8.775], [2.072, 2.208, 8.878], [2.573, 7.153, 5.26], [4.028, 4.717, 8.882], [5.128, 5.672, 8.229], [7.185, 1.436, 14.769], [10.188, 7.821, 9.456], [6.64, 1.864, 7.21], [7.368, 5.939, 6.14], [2.369, 1.668, 14.205], [2.98, 0.785, 15.465], [10.485, 3.693, 9.975], [8.919, 8.719, 12.118], [9.496, 8.738, 6.467], [3.752, 9.564, 5.812], [1.523, 3.654, 6.768], [-0.076, 5.049, 13.798], [0.531, 2.214, 9.512], [4.576, 4.204, 10.274], [0.493, 5.216, 5.072], [8.314, 4.808, 11.258], [6.892, 3.44, 6.932], [5.47, 2.783, 13.466], [9.544, 8.254, 8.028], [1.056, 6.641, 5.698], [9.958, 6.272, 9.856], [9.653, 8.73, 10.68], [0.602, 1.226, 10.757], [3.296, 7.754, 7.676], [2.926, 1.389, 6.551], [8.011, 1.134, 6.812], [9.831, 9.172, 13.356], [2.265, 3.306, 13.914], [10.473, 7.84, 5.515], [5.292, 7.533, 5.78], [9.605, 1.288, 6.784], [10.063, 10.273, 6.402], [5.193, 0.56, 9.477], [0.107, 3.94, 6.064], [7.954, 8.522, 5.925], [10.096, 2.412, 5.676], [7.349, 6.023, 11.771], [3.384, 4.332, 14.479], [7.591, 5.198, 19.453], [1.069, 3.399, 21.672], [7.789, -0.102, 23.054], [3.934, 6.085, 15.623], [3.788, 6.904, 21.478], [2.542, -0.1, 23.063], [5.203, 1.65, 21.953], [4.736, 6.573, 17.736], [1.05, 1.517, 18.208], [0.672, 8.702, 17.896], [9.04, 3.402, 21.467], [5.021, 1.657, 19.852], [9.039, -0.099, 21.471], [3.838, 1.653, 23.43], [4.954, 0.101, 17.822], [3.788, -0.096, 21.475], [-0.044, 5.15, 21.953], [7.417, 3.356, 17.339], [2.727, 9.546, 12.786], [7.652, 8.658, 19.252], [9.037, 6.901, 21.468], [1.068, 6.902, 21.673], [7.547, 0.178, 17.449], [9.086, 1.653, 23.427], [6.646, 8.651, 23.477], [6.646, 5.146, 23.482], [4.263, 8.806, 13.883], [5.203, 8.65, 21.955], [2.428, 1.582, 16.732], [4.937, 3.325, 17.873], [1.396, 1.65, 23.489], [8.69, 6.869, 19.282], [8.726, -0.09, 19.283], [2.515, 4.942, 19.335], [1.397, 8.651, 23.488], [-0.267, 1.506, 19.822], [2.541, 6.9, 23.065], [6.318, -0.1, 21.662], [3.788, 3.408, 21.478], [1.068, -0.1, 21.675], [0.362, 3.427, 17.886], [-0.044, 1.65, 21.957], [7.603, 1.592, 19.545], [6.211, 5.067, 17.928], [5.001, 5.128, 19.835], [9.088, 8.646, 23.428], [7.792, 6.896, 23.054], [6.276, 1.674, 18.081], [6.645, 1.648, 23.476], [3.742, 0.002, 19.362], [3.674, 6.774, 19.394], [-0.045, 8.649, 21.956], [1.036, 5.369, 18.076], [6.318, 3.4, 21.663], [1.953, 7.346, 18.63], [2.268, 5.709, 16.582], [4.553, 8.625, 19.732], [6.315, 6.898, 21.67], [2.541, 3.4, 23.064], [9.087, 5.147, 23.424], [7.791, 3.397, 23.052], [-0.346, 8.71, 19.656], [-0.408, 0.127, 17.654], [3.838, 5.151, 23.439], [2.601, 9.719, 15.415], [1.395, 5.151, 23.484], [3.766, 3.393, 19.462], [2.538, 3.246, 12.317], [-0.268, 5.334, 19.797], [3.84, 8.653, 23.434], [5.201, 5.148, 21.961], [2.52, 1.827, 19.501], [2.02, -0.444, 18.49], [5.721, 5.102, 15.865], [4.898, 7.986, 15.584], [0.344, 6.442, 14.482], [8.943, 3.43, 19.225], [5.49, 0.175, 12.915], [2.508, 1.008, 11.694], [7.055, 3.861, 14.74], [4.455, 4.45, 12.309], [7.603, 8.724, 15.54], [-0.45, 6.784, 17.672], [8.903, 6.998, 15.628], [6.2, 8.647, 17.31], [7.487, 6.657, 17.437], [3.227, 7.086, 13.958], [1.243, 8.41, 14.09], [8.808, -0.108, 15.559], [0.765, 3.753, 14.327], [4.62, 0.785, 15.137]]}, "run_times": ["melt and quench of 2 cells with the learned potential PET-MAD, 64 runs (164 atoms): 2,354 to 4,982 s each on 4 vCPUs (AMD EPYC, Intel Xeon).", "r²SCAN relaxation in VASP, 128 runs (164 atoms): 1,077 to 14,718 s each on 16 vCPUs (AMD EPYC, Intel Xeon).", "HSE06 single point in VASP, 4 runs (164 atoms): 1,086 to 1,858 s each on 16 vCPUs (AMD EPYC)."]}